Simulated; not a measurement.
{"formula": "Ca3Mg2Al7", "space_group": "R-3m", "property": "plasma frequency and Fermi velocity", "method": {"name": "r²SCAN", "program": "The DFT code and BoltzTraP2 26.3.1", "known_error": "In our tests on 28 metals, its plasma frequencies missed the measured ones by 13% in the median and were mostly too high, most of all in the magnets Fe and FeSn, at 1.7 and 2.6 times the measured."}, "notes": ["BoltzTraP2 interpolated the bands from 663 irreducible k-points. The sums over the Fermi surface are at 300 K, without spin–orbit coupling. The plasma frequency is Drude's, unscreened. All electrons are taken to have one mean free path λ, which isn't calculated. Correlations that make electrons heavier are left out."], "structure": {"cell": {"a": 5.705, "c": 27.305}, "sites": [["Ca", "3a", 0, 0, 0], ["Ca", "6c", 0, 0, 0.1421], ["Mg", "6c", 0, 0, 0.3347], ["Al", "3b", 0, 0, 0.5], ["Al", "18h", 0.1638, 0.8362, 0.2476]], "relaxed_in": "r²SCAN", "starting_structure": "a calculated one from the Alexandria database"}, "values": {"plasma_frequency_eV": 4.84, "rms_fermi_velocity_1e5_m_per_s": 7.27, "resistivity_times_mean_free_path_1e-16_ohm_m2": 15.9, "lowest_plasma_frequency_eV": 4.13, "highest_plasma_frequency_eV": 5.16, "resistivity_times_mean_free_path_along_best_axis_1e-16_ohm_m2": 14.0, "resistivity_times_mean_free_path_along_worst_axis_1e-16_ohm_m2": 21.6}, "ground_state": {"method": "r²SCAN", "program": "dft", "energy_above_hull_meV_per_atom": 22, "magnetic_order": "none"}, "notes_on_the_results": {"notes": ["The plasma frequency is 5.16 eV in the ab plane and 4.13 along c, with a root mean square of 4.84. On their own k-mesh, these sums have 0.36 states per eV and atom at the Fermi level.", "The resistivity times λ is 14.0 × 10⁻¹⁶ Ω m² in the ab plane and 21.6 along c, with a harmonic mean of 15.9."]}, "run_times": {"this_property": ["r²SCAN single point with band energies (12 atoms, 196 k-points, bands at 40 k-points): 16 s on 4 vCPUs (AMD EPYC).", "r²SCAN single point with band energies, 6 runs (12 atoms, 196 k-points): from 9 s (bands at 98 k-points) to 20 s (bands at 663 k-points) on 16 vCPUs (AMD EPYC), summing to 80 s.", "BoltzTraP2, band interpolation and Boltzmann transport, 4 runs (12 atoms, 6 bands): from 7 s (40 irreducible k-points) to 9 s (98 irreducible k-points) on 4 vCPUs, summing to 32 s.", "Together these used 25 vCPU-minutes."]}}